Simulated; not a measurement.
{"formula": "KMnRuO6", "space_group": "P312", "property": "magnetic ground state among collinear orders", "method": {"name": "r²SCAN", "program": "dft", "known_error": "On insulators without a U in our tests, it told rightly whether a magnet has a net moment or is an antiferromagnet in 124 of 135, missed measured ordered moments by 0.4 μB on average, and gave an order to 9 of 22 that really have none. Its competing phases and elements may have used any of our builds. Put on one zero, their energies agreed within 0.13 meV per atom in nine of ten, but about one magnetic run in fifty ended in another state."}, "notes": ["The moments are spins alone, and a site's is that within a sphere whose radius is about 0.4 of its atom's shortest bond. That holds only a third to three quarters of a 4d or 5d ion's spin."], "caution": "Some of these results are doubtful; see the notes after them.", "structure": {"cell": {"a": 5.042, "c": 5.874}, "sites": [["K", "1a", 0, 0, 0], ["Mn", "1d", "1/3", "2/3", 0.5], ["Ru", "1f", "2/3", "1/3", 0.5], ["O", "6l", 0.3984, -0.0024, 0.6808]], "relaxed_in": "r²SCAN", "starting_structure": "a calculated one from the Alexandria database"}, "values": {"magnetic_order": "antiferromagnetic", "kind_of_order_is_decided_in_this_method": false, "net_moment_μB_per_formula_unit": 0.0, "site_moments_μB": {"Mn": [2.26, -2.26], "Ru": [0.56, -0.56], "O": [0.14, -0.14, 0.0]}, "list_of_orders": [{"order": "the ground state's order (spins opposed in 1/3 of the Mn–Ru pairs at 2.91 Å, 2/3 at 5.81 Å and half of the Mn–Mn pairs at 5.90 Å)", "energy_meV_per_magnetic_atom": -28}, {"order": "spins opposed in 1/3 of the Mn–Ru pairs at 2.91 Å, all at 5.81 Å and all of the Mn–Mn pairs at 5.90 Å", "energy_meV_per_magnetic_atom": -27}, {"order": "spins opposed in 1/3 of the Mn–Ru pairs at 2.91 Å, all at 5.81 Å and none of the Mn–Mn pairs at 5.90 Å", "energy_meV_per_magnetic_atom": -26}, {"order": "parallel spins (0.7 μB on Ru)", "energy_meV_per_magnetic_atom": 0}, {"order": "spins opposed in all of the Mn–Ru pairs at 2.91 Å, all at 5.81 Å and all of the Mn–Mn pairs at 5.90 Å (0.4 μB on Ru)", "energy_meV_per_magnetic_atom": 21}, {"order": "Mn opposed to Ru (spins opposed in all of the Mn–Ru pairs at 2.91 Å, all at 5.81 Å and none of the Mn–Mn pairs at 5.90 Å) (0.4 μB on Ru)", "energy_meV_per_magnetic_atom": 21}]}, "ground_state": {"method": "r²SCAN", "program": "dft", "energy_above_hull_meV_per_atom": 97}, "notes_on_the_results": {"notes": ["By their coarse meshes of k-points, the list's energies can be several meV off.", "The magnetic order is undecided, since the states that were compared may fill their orbitals differently. The values are for the one that ends lowest. Spins are opposed in 1/3 of the Mn–Ru pairs at 2.91 Å.", "This is the lowest state found from 15 collinear starts. The list's distances and energies, per Mn or Ru atom, are from rougher runs with fewer k-points, on the structure relaxed from parallel spins. With the two compared states relaxed and with the full k-points, this state lies 35 meV per Mn or Ru atom below parallel spins. The list leaves out further states, from −23 up. In the list, the state at +21 is a metal.", "This order drops a symmetry axis through the Ru ions, whose partly filled d level can then take a filling of its orbitals that parallel spins may have missed. So its difference from parallel spins may not be a coupling of the spins, and the order is in doubt.", "In its magnetic order, a distortion shifts atoms by up to 0.06 Å, which is averaged out in the structure that is given.", "Without a U, the gap in r²SCAN of a compound with moments on an open d shell can be several times too narrow.", "The ground state leaves out spin–orbit coupling, which is strong on Ru, and can change or remove the moments, and with them the order and any gap."]}}